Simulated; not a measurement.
{"formula": "C12H10N2O4SZn", "space_group": "C2/c", "property": "surface energy and band edges", "of": {"face": "(0 0 1)", "terminations": ["H, with C at 0.92 Å beneath it as cut", "O, with O at 0.10 Å and ZnS at 0.92 Å beneath it as cut"]}, "method": {"name": "r²SCAN+rVV10 on a slab, with HSE06 for the band edges that are marked so", "program": "dft", "known_error": "In our tests on ten faces, ionisation energies were on average 0.4 eV off in HSE06 and 0.8 in r²SCAN, and up to 1.1 and 1.7 too low (MgO), and seven faces' affinities 0.3 and 0.4 eV off on average, and up to 0.9 and 1.2; the surface energy is untested."}, "notes": ["Layers, chains or molecules can stay where the learned potential left them, with forces under the limit, so the outer atoms' moves are unsure.", "The cut isn't flat, but goes round some atoms.", "The cut breaks 2.7 N–Zn (2.00 Å) bonds per nm², for the two new faces together.", "The slab's two sides differ, so its energy and stress are their means, and any pair of numbers is in the order of the terminations.", "The slab is bare and stoichiometric. A learned potential (PET-OMat) chose its cut and starting positions, from which r²SCAN+rVV10 relaxed it, with its middle held. A reconstruction may have been missed.", "The remaining notes are on the crystal's structure and ground state.", "The gap in r²SCAN+rVV10 is typically 20 to 30% too narrow, by our tests."], "structure": {"cell": {"a": 4.86, "b": 15.242, "c": 16.127, "beta": 95.12}, "sites": [["N", "8f", 0.1329, 0.1046, 0.1571], ["H", "8f", -0.0008, 0.2122, 0.8627], ["H", "8f", 0.0831, 0.0006, 0.0754], ["H", "8f", 0.1285, 0.433, 0.0291], ["H", "8f", 0.1729, 0.3197, 0.4325], ["H", "8f", 0.2025, 0.2162, 0.2299], ["Zn", "4e", 0, 0.0336, 0.25], ["C", "8f", 0.0257, 0.3188, 0.9532], ["C", "8f", 0.0858, 0.2757, 0.8802], ["C", "8f", 0.1593, 0.3989, 0.9716], ["C", "8f", 0.167, 0.2848, 0.4911], ["C", "8f", 0.177, 0.0648, 0.0851], ["C", "8f", 0.2543, 0.3159, 0.8275], ["O", "8f", 0.183, 0.3662, 0.3074], ["O", "8f", 0.1712, 0.4767, 0.1988], ["S", "4e", 0, 0.4179, 0.25]], "relaxed_in": "r²SCAN+rVV10", "starting_structure": "a measured one from the Crystallography Open Database", "slab": {"atoms": 120, "thickness_A": 32.1, "surface_cell": {"a": 4.86, "b": 8.0, "gamma": 72.3}}}, "values": {"mean_surface_energy_J_per_m2": 0.41, "ionisation_energy_eV": [6.01, 7.63], "electron_affinity_eV": [3.5, 5.13], "ionisation_energy_hse06_eV": [6.33, 7.95], "electron_affinity_hse06_eV": [3.17, 4.78], "mean_tensile_surface_stress_averaged_over_directions_N_per_m": -0.3, "outer_atoms_move_out_from_slab_middle_A": [{"H": 0.12}, {"O": -0.42}]}, "ground_state": {"method": "r²SCAN+rVV10", "program": "dft", "energy_above_hull_meV_per_atom": 241, "magnetic_order": "none"}, "run_times": {"this_property": ["The learned potential PET-OMat, first guess at the structure, which DFT may not use (60 atoms): 24 s on 4 vCPUs (AMD EPYC).", "The learned potential PET-OMat, screening and relaxations of candidate slabs, 4 runs: from 8.3 min (at most 128 atoms, 1 face) to 25 min (at most 200 atoms, 7 faces) on 16 vCPUs (AMD EPYC), summing to 57 min.", "r²SCAN+rVV10 relaxation in a fixed cell, 6 runs (cell with vacuum): from 37 s (120 atoms, 4 k-points, 9 steps) to 7.1 min (180 atoms, 5 k-points, 14 steps) on 16 vCPUs (AMD EPYC), summing to 14 min.", "r²SCAN+rVV10 single point, 13 runs: from 12 s (60 atoms, 30 k-points) to 88 s (180 atoms, 12 k-points, cell with vacuum) on 16 vCPUs, summing to 7.8 min.", "r²SCAN+rVV10 single point with band energies, 5 runs: from 6 s (60 atoms, 12 k-points, bands at 1 k-point) to 2.2 min (180 atoms, 12 k-points, bands at 14 k-points, cell with vacuum) on 16 vCPUs (AMD EPYC), summing to 5.9 min.", "HSE06 single point with band energies (60 atoms, 20 k-points, bands at 1 k-point): 27 s on 32 vCPUs (AMD EPYC).", "HSE06 single point, 3 runs (cell with vacuum): from 52 s (60 atoms, 6 k-points) to 3.5 min (120 atoms, 4 k-points) on 16 vCPUs, summing to 6.5 min.", "Together these used 25 vCPU-hours.", "These runs were for 3 cuts of its faces together."]}}